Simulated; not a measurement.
{"material": "HfO2 with Si on 6.25% of the cation sites and Ce on 6.25% of the cation sites, stress-free", "wanted": "its permittivity, stiffness and piezoelectric constants", "series": ["Fluorite oxides with 2 Si on cation sites and 2 Ce on cation sites, in a cell of 32 formula units, stress-free: the host changes", "HfO2 with n Si on cation sites and n Ce on cation sites, in a cell of 32 formula units, stress-free: the number n changes", "HfO2 with 2 Si on cation sites and 2 X on cation sites, in a cell of 32 formula units, stress-free: the element X changes"], "method": "Plane-wave PAW DFT in our DFT code, at 0 K, in a neutral periodic cell of 32 formula units, Hf28Si2Ce2O64, with a smooth cutoff centred at 570 eV (510 in HSE06). Structures were searched with the learned potential PET-MAD, and relaxed on the forces of r²SCAN+rVV10. The cations are in one fixed quasi-random arrangement. The search for the tetragonal phase leans against forms in which Hf and Zr lose their eighth bond, so such a form can lie lower. The cell's edges are relaxed and its angles held, but for the monoclinic one. Values in r²SCAN, PBEsol, LDA and HSE06 are each relaxed again in that functional, on its own lattice. Gaps are between the last filled and the first empty level on four k-points that include Γ, after a search for lower electronic states. Optical permittivities and Born charges are by perturbation theory, on k-points that our DFT code refines. The ions' harmonic response, the stiffness and the Berry phases are by finite differences on the k-point (¼, ¼, ¼), and in HSE06 on those four points.", "definitions": "Permittivities are relative and at fixed strain, stiffnesses are at fixed field, and piezoelectric constants are the proper ones. All are those of one domain, with no part from moving walls, hopping defects or a change of phase. Axes 1, 2 and 3 are x, y and z, which lie along or near each cell's a, b and c. In the polar phase a is the long axis, and c points along the polarisation as counted from the fluorite structure. The tetragonal phase has a cell like the fluorite's, and its fourfold axis is that of its largest shift, which is usually a. d33f is along c, with the plane across it clamped. A mean is a third of the trace. The effective polar frequency is that at which one vibration with all the Born charges' strength would give the ions' part of the permittivity. The shifts are means along axis 3, for a field or a strain along it, and linearity is tested only there. Coordinations are Hoppe's effective ones.", "known_errors": ["Mean errors of r²SCAN+rVV10 against measurements at room temperature, with marks that were set beforehand: monoclinic and polar fluorites' static permittivity, 17% on 4 values (mark 25%); bulk yttria-stabilised zirconia's static permittivity, 21% on 4 values (mark 20%) and 44% on 1 change with doping, which misses; doped tetragonal and cubic films' static permittivity, 41% on 6 values (mark 25%), which misses; yttria-stabilised zirconia's optical permittivity, 9% on 1 value (mark 10%).", "For HfO2 and its alloys alone, the sizes were off by these amounts: static permittivity −31 to +145% (8 values).", "For ZrO2 and its alloys alone, the sizes were off by these amounts: static permittivity −11 to +27% (6 values); optical permittivity +9% (1 value).", "Laboratories differ by up to about half on these permittivities. Stiffnesses, piezoelectric constants, strained films and uncompensated vacancies weren't checked against measurements.", "Against denser k-meshes, in one or two doped cells, the semilocal permittivities, stiffnesses and e33 moved by 0.2% at most, and the shears' e by under 2%, but the one k-point splits tetragonal HfO2's two equal principal values by up to 6%.", "In 16 polar cells VASP, along our DFT code's patterns of shifts, differed on average by 2.9% in the ions' part of ε33, 3.7% in e33 and 0.6% in C33.", "In 3 doped hafnias, the standard deviation between two or three quasi-random arrangements was 0 to 2% in the monoclinic phase's mean static permittivity, 1 to 5% in the polar one's, 18 to 39% in the tetragonal one's and 7 to 43% in e33.", "In 5 doped zirconias, the standard deviation between two or three quasi-random arrangements was 0 to 1% in the monoclinic phase's mean static permittivity, 1 to 10% in the polar one's, 2 to 7% in the tetragonal one's and 3 to 32% in e33."], "doubts": ["Some of these results are doubtful; see the notes after them."], "phases": {"polar orthorhombic (Pca2₁)": {"mean_static_permittivity": {"r²SCAN+rVV10": 24.3, "PBEsol": 25.4, "LDA": 23.7}, "static_permittivity_11_22_33": {"r²SCAN+rVV10": [19.3, 25.4, 28.3], "PBEsol": [20.4, 26.7, 29.2], "LDA": [19.4, 25.1, 26.6]}, "mean_optical_permittivity": {"r²SCAN+rVV10": 4.77, "PBEsol": 5.21, "LDA": 5.23}, "e33_C_per_m2": {"r²SCAN+rVV10": -2.07, "PBEsol": -1.95, "LDA": -1.87}, "e31_C_per_m2": {"r²SCAN+rVV10": -1.98, "PBEsol": -1.9, "LDA": -1.24}, "e32_C_per_m2": {"r²SCAN+rVV10": -1.96, "PBEsol": -1.93, "LDA": -1.69}, "e15_C_per_m2": {"r²SCAN+rVV10": -0.27, "PBEsol": -0.26, "LDA": -0.09}, "e24_C_per_m2": {"r²SCAN+rVV10": 0.72, "PBEsol": 0.76, "LDA": 0.91}, "d33_pm_per_V": {"r²SCAN+rVV10": -4.0, "PBEsol": -3.7, "LDA": -4.0}, "d31_pm_per_V": {"r²SCAN+rVV10": -4.1, "PBEsol": -4.0, "LDA": -1.1}, "d32_pm_per_V": {"r²SCAN+rVV10": -3.0, "PBEsol": -3.3, "LDA": -3.1}, "d15_pm_per_V": {"r²SCAN+rVV10": -4.7, "PBEsol": -4.8, "LDA": -1.1}, "d24_pm_per_V": {"r²SCAN+rVV10": 9.1, "PBEsol": 10.6, "LDA": 12.2}, "d33f_pm_per_V": {"r²SCAN+rVV10": -6.04, "PBEsol": -5.88, "LDA": -5.37}, "C11_C22_C33_GPa": {"r²SCAN+rVV10": [301, 350, 356], "PBEsol": [291, 331, 340], "LDA": [337, 353, 355]}, "C23_C13_C12_GPa": {"r²SCAN+rVV10": [115, 96, 115], "PBEsol": [109, 95, 111], "LDA": [119, 116, 131]}, "C44_C55_C66_GPa": {"r²SCAN+rVV10": [84, 54, 101], "PBEsol": [77, 50, 96], "LDA": [80, 62, 108]}, "Hill_bulk_and_shear_moduli_GPa": {"r²SCAN+rVV10": [183, 89], "PBEsol": [176, 84], "LDA": [196, 92]}, "gap_eV": {"r²SCAN+rVV10": 2.53, "PBEsol": 2.22, "LDA": 2.29}, "lattice_constants_A": {"r²SCAN+rVV10": [5.28, 5.041, 5.053], "PBEsol": [5.273, 5.04, 5.051], "LDA": [5.219, 4.998, 5.006]}, "no_value": {"r²SCAN": "It relaxed to a structure nearer to the tetragonal phase. It ended 0.42 Å rms from the pure tetragonal phase, with 3 atoms over 0.7 Å from its sites, and 34% of the way to the polar phase.", "HSE06": "It relaxed to a structure nearer to the tetragonal phase. It ended 0.42 Å rms from the pure tetragonal phase, with 3 atoms over 0.7 Å from its sites, and 35% of the way to the polar phase."}, "what_explains_them_in_r²SCAN+rVV10": {"volume_per_cation_site_A3": 33.63, "density_g_per_cm3": 9.811, "by_element": {"Si": {"coordination": 4.3, "bond_A": 1.711, "bader_charge_e": 3.28, "mean_born_charge_e": 3.93, "shift_against_O_pm_per_MV_per_cm": 0.11, "shift_against_O_pm_per_percent_of_strain": 0.44}, "Hf": {"coordination": 6.5, "bond_A": 2.122, "bader_charge_e": 2.73, "mean_born_charge_e": 5.21, "shift_against_O_pm_per_MV_per_cm": 1.01, "shift_against_O_pm_per_percent_of_strain": -1.32}, "Ce": {"coordination": 6.6, "bond_A": 2.257, "bader_charge_e": 2.42, "mean_born_charge_e": 5.52, "shift_against_O_pm_per_MV_per_cm": 1.7, "shift_against_O_pm_per_percent_of_strain": -3.63}, "O": {"coordination": 3.0, "bond_A": 2.076, "bader_charge_e": -1.37, "mean_born_charge_e": -2.57}}, "largest_shear_stress_that_the_held_shape_leaves_GPa": 1.1, "anions'_mean_polar_shift_A": 0.233, "effective_polar_frequency_per_cm": 285, "ions'_part_of_the_permittivity_33": {"linear": 23.6, "between fields of ±1 MV/cm": 23.7}, "with_the_ions_clamped": {"e33_C_per_m2": 0.53, "C33_GPa": 451}, "ions'_part_of_e33_C_per_m2": {"linear": -2.6, "between strains of ±0.5%": -2.62}}}, "tetragonal (P4₂/nmc)": {"mean_static_permittivity": {"r²SCAN+rVV10": 42.0, "r²SCAN": 39.6, "PBEsol": 50.5, "LDA": 35.9, "HSE06": 36.2}, "static_permittivity's_principal_values": {"r²SCAN+rVV10": [19.2, 48.4, 58.3], "r²SCAN": [19.3, 45.4, 54.0], "PBEsol": [20.9, 59.6, 71.1], "LDA": [19.4, 39.6, 48.8], "HSE06": [19.0, 42.3, 47.2]}, "mean_optical_permittivity": {"r²SCAN+rVV10": 4.77, "r²SCAN": 4.75, "PBEsol": 5.21, "LDA": 5.23, "HSE06": 4.41}, "gap_eV": {"r²SCAN+rVV10": 2.49, "r²SCAN": 2.43, "PBEsol": 2.16, "LDA": 2.15, "HSE06": 4.14}, "lattice_constants_A": {"r²SCAN+rVV10": [5.256, 5.06, 5.048], "r²SCAN": [5.285, 5.07, 5.06], "PBEsol": [5.246, 5.059, 5.047], "LDA": [5.171, 5.03, 5.002], "HSE06": [5.279, 5.067, 5.059]}, "share_of_Hf_and_Zr_with_eight_bonds_of_those_that_vacancies_allow": {"r²SCAN+rVV10": 0.46, "r²SCAN": 0.43, "PBEsol": 0.46, "LDA": 0.54, "HSE06": 0.43}, "no_value": {"r²SCAN+rVV10": "It's unstable against some strain, so nothing that rests on its stiffness is given."}, "what_explains_them_in_r²SCAN+rVV10": {"volume_per_cation_site_A3": 33.56, "density_g_per_cm3": 9.83, "by_element": {"Si": {"coordination": 4.0, "bond_A": 1.657, "bader_charge_e": 3.32, "mean_born_charge_e": 3.88, "shift_against_O_pm_per_MV_per_cm": 1.84}, "Hf": {"coordination": 6.2, "bond_A": 2.117, "bader_charge_e": 2.74, "mean_born_charge_e": 5.26, "shift_against_O_pm_per_MV_per_cm": 1.52}, "Ce": {"coordination": 7.2, "bond_A": 2.291, "bader_charge_e": 2.43, "mean_born_charge_e": 5.41, "shift_against_O_pm_per_MV_per_cm": 4.05}, "O": {"coordination": 2.9, "bond_A": 2.068, "bader_charge_e": -1.38, "mean_born_charge_e": -2.59}}, "largest_shear_stress_that_the_held_shape_leaves_GPa": 0.6, "anions'_mean_tetragonal_shift_along_a_b_c_A": [0.34, 0.08, 0.06], "effective_polar_frequency_per_cm": 207, "ions'_part_of_the_permittivity_33": {"linear": 51.8, "between fields of ±1 MV/cm": 38.5}}}, "monoclinic (P2₁/c)": {"mean_static_permittivity": {"r²SCAN+rVV10": 18.2, "r²SCAN": 18.5, "PBEsol": 18.8, "LDA": 18.5, "HSE06": 17.8}, "static_permittivity's_principal_values": {"r²SCAN+rVV10": [15.7, 18.1, 20.7], "r²SCAN": [16.0, 18.5, 21.1], "PBEsol": [16.4, 18.7, 21.3], "LDA": [16.2, 18.5, 20.7], "HSE06": [15.5, 17.9, 20.0]}, "mean_optical_permittivity": {"r²SCAN+rVV10": 4.6, "r²SCAN": 4.57, "PBEsol": 4.99, "LDA": 5.02, "HSE06": 4.25}, "Hill_bulk_and_shear_moduli_GPa": {"r²SCAN+rVV10": [189, 86]}, "gap_eV": {"r²SCAN+rVV10": 2.39, "r²SCAN": 2.35, "PBEsol": 2.12, "LDA": 2.18, "HSE06": 4.12}, "lattice_constants_A": {"r²SCAN+rVV10": [5.358, 5.115, 5.118], "r²SCAN": [5.376, 5.131, 5.135], "PBEsol": [5.349, 5.115, 5.133], "LDA": [5.296, 5.068, 5.089], "HSE06": [5.372, 5.137, 5.138]}, "what_explains_them_in_r²SCAN+rVV10": {"angles_deg": [90.0, 90.0, 98.3], "volume_per_cation_site_A3": 34.7, "density_g_per_cm3": 9.507, "by_element": {"Si": {"coordination": 4.4, "bond_A": 1.717, "bader_charge_e": 3.29, "mean_born_charge_e": 3.92, "shift_against_O_pm_per_MV_per_cm": 0.3}, "Hf": {"coordination": 6.4, "bond_A": 2.116, "bader_charge_e": 2.72, "mean_born_charge_e": 5.12, "shift_against_O_pm_per_MV_per_cm": 0.55}, "Ce": {"coordination": 6.4, "bond_A": 2.245, "bader_charge_e": 2.42, "mean_born_charge_e": 5.44, "shift_against_O_pm_per_MV_per_cm": 0.6}, "O": {"coordination": 3.0, "bond_A": 2.074, "bader_charge_e": -1.37, "mean_born_charge_e": -2.53}}, "largest_shear_stress_that_the_held_shape_leaves_GPa": 0.4, "effective_polar_frequency_per_cm": 335, "ions'_part_of_the_permittivity_33": {"linear": 13.5, "between fields of ±1 MV/cm": 13.5}}}}, "changes": {"from": "HfO2, stress-free", "the polar phase's mean static permittivity": {"r²SCAN+rVV10": 3.4, "PBEsol": 3.1, "LDA": 2.6, "methods_agree_on_the_sign": "yes"}, "the polar phase's e33, in C/m²": {"r²SCAN+rVV10": -0.67, "PBEsol": -0.61, "LDA": -0.4, "methods_agree_on_the_sign": "yes"}, "the polar phase's d33 with its plane clamped, in pm/V": {"r²SCAN+rVV10": -2.62, "PBEsol": -2.46, "LDA": -1.73, "methods_agree_on_the_sign": "yes"}, "the tetragonal phase's mean static permittivity": {"r²SCAN+rVV10": -37.6, "r²SCAN": -82.5, "PBEsol": -34.9, "LDA": -20.3, "HSE06": -45.1, "methods_agree_on_the_sign": "yes"}, "the monoclinic phase's mean static permittivity": {"r²SCAN+rVV10": 0.9, "r²SCAN": 0.9, "PBEsol": 0.6, "LDA": 1.0, "HSE06": 0.8, "methods_agree_on_the_sign": "yes"}}, "r²SCAN+rVV10_structure_of_the_polar_phase": {"cell_A": [[10.559, 0.0, 0.0], [0.0, 10.083, 0.0], [0.0, 0.0, 10.107]], "fractional_positions": {"Si": "0.9744 0.0243 0.9591; 0.4530 0.5405 0.5225", "Hf": "0.9790 0.9856 0.5077; 0.0172 0.7706 0.7695; 0.0187 0.7539 0.2480; 0.9826 0.4863 0.0043; 0.9990 0.5031 0.4859; 0.0246 0.2674 0.7435; 0.0106 0.2436 0.2429; 0.7614 0.9874 0.7511; 0.7755 0.9787 0.2418; 0.7394 0.7551 0.0080; 0.7302 0.7540 0.4944; 0.7655 0.4832 0.2541; 0.7367 0.2549 0.9937; 0.7471 0.2504 0.4902; 0.4888 0.9926 0.0037; 0.4850 0.9839 0.5034; 0.5121 0.7629 0.7604; 0.5117 0.7438 0.2521; 0.4878 0.4883 0.0020; 0.5225 0.2597 0.7370; 0.2706 0.9989 0.7574; 0.2687 0.9811 0.2521; 0.2419 0.7535 0.0119; 0.2234 0.7660 0.5109; 0.2671 0.4983 0.7547; 0.2568 0.4809 0.2552; 0.2370 0.2526 0.9945; 0.2269 0.2431 0.4875", "Ce": "0.7694 0.4995 0.7409; 0.5155 0.2558 0.2603", "O": "0.8696 0.8781 0.8909; 0.8830 0.8487 0.6364; 0.8619 0.8529 0.3838; 0.8796 0.8304 0.1368; 0.9362 0.6064 0.8405; 0.8254 0.5910 0.5450; 0.9335 0.5833 0.3094; 0.8154 0.5790 0.0667; 0.8779 0.3481 0.8720; 0.9142 0.3671 0.6132; 0.8737 0.3451 0.3670; 0.8820 0.3438 0.1209; 0.9382 0.0950 0.8137; 0.8179 0.0839 0.5768; 0.9339 0.0799 0.3227; 0.8392 0.0737 0.0534; 0.6136 0.8972 0.8775; 0.6323 0.8831 0.6272; 0.6062 0.8793 0.3770; 0.6366 0.8881 0.1274; 0.6810 0.6738 0.8253; 0.5663 0.6356 0.5839; 0.6817 0.6547 0.3181; 0.5716 0.6539 0.0756; 0.6116 0.3860 0.8784; 0.6691 0.3553 0.6364; 0.6342 0.3881 0.3805; 0.6368 0.3937 0.1217; 0.6847 0.1553 0.8199; 0.5677 0.1504 0.5651; 0.6902 0.1389 0.3237; 0.5864 0.1492 0.0700; 0.3630 0.8614 0.8822; 0.3826 0.8592 0.6318; 0.3582 0.8403 0.3784; 0.3953 0.8603 0.1292; 0.4280 0.5998 0.8396; 0.3225 0.6089 0.5853; 0.4367 0.5776 0.3626; 0.3327 0.6054 0.1081; 0.3642 0.3560 0.8639; 0.4304 0.4047 0.6141; 0.3469 0.3479 0.3719; 0.3787 0.3625 0.1158; 0.4355 0.0956 0.8260; 0.3220 0.0976 0.5819; 0.4268 0.0759 0.3335; 0.3240 0.0950 0.0792; 0.0984 0.9163 0.9024; 0.1320 0.9001 0.6409; 0.1110 0.8863 0.3864; 0.1519 0.8666 0.1447; 0.1858 0.6706 0.8316; 0.0707 0.6566 0.5947; 0.1707 0.6349 0.3544; 0.0807 0.6409 0.0834; 0.1195 0.4047 0.8712; 0.1631 0.3859 0.6206; 0.1077 0.3778 0.3683; 0.1336 0.3756 0.1226; 0.1863 0.1659 0.8157; 0.0648 0.1548 0.5672; 0.1762 0.1452 0.3139; 0.0641 0.1360 0.0473"}}, "notes_on_the_results": {"doubts": ["In every method the tetragonal cell has distorted with the cell's own period, and only 43 to 54% of the Hf and Zr that could have eight bonds keep them. That can halve its permittivity.", "In r²SCAN+rVV10 the tetragonal cell would deform if it were wholly free, so its permittivity is only that of a held cell. The other methods weren't tested for that.", "The tetragonal phase's ions don't respond linearly to fields of ±1 MV/cm in r²SCAN+rVV10, so its linear values may hold only for much smaller ones."]}, "run_times": ["one phase's search with PET-MAD, and its r²SCAN+rVV10 relaxations in our DFT code, 6 runs (96 atoms): 259 to 936 s each on 8 vCPUs (AMD EPYC).", "r²SCAN+rVV10 relaxations and responses to fields and strains, for 3 phases, in our DFT code (96 atoms): 4,561 s on 16 vCPUs (AMD EPYC).", "the phases relaxed again in r²SCAN, in our DFT code, with steps from PET-MAD (96 atoms): 296 s on 8 vCPUs (Intel Xeon).", "r²SCAN relaxations and responses to fields and strains, for 2 phases, in our DFT code (96 atoms): 1,692 s on 16 vCPUs (AMD EPYC 9755).", "the phases relaxed again in PBEsol, in our DFT code, with steps from PET-MAD (96 atoms): 365 s on 8 vCPUs (Intel Xeon).", "PBEsol relaxations and responses to fields and strains, for 3 phases, in our DFT code (96 atoms): 1,389 s on 16 vCPUs (AMD EPYC).", "the phases relaxed again in LDA, in our DFT code, with steps from PET-MAD (96 atoms): 266 s on 8 vCPUs (AMD EPYC).", "LDA relaxations and responses to fields and strains, for 3 phases, in our DFT code (96 atoms): 2,657 s on 16 vCPUs (Intel Xeon).", "HSE06 relaxations and responses to fields and strains, for 3 phases, in our DFT code (96 atoms): 594 s on one H100."]}